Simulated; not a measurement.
{"formula": "Be2(BO3)I", "space_group": "R-3c", "property": "refractive index and optical absorption", "method": {"name": "r²SCAN with spin–orbit coupling, by independent particles, with the shift that would give HSE06's gap without the coupling, and without excitons, local fields or phonons", "program": "dft", "known_error": "In our tests it missed 15 measured gaps of compounds of Tl, Pb or Bi by 0.4 eV on average, mostly too low, and eight refractive indices were 4% too high."}, "notes": ["Each transition is smeared by 0.1 eV, which limits how well an onset is placed.", "Local fields, which are strong in a molecule or a molecular ion, would lower the index most along its bonds, and can halve the birefringence.", "The remaining notes are on the crystal's structure and ground state.", "The gap in r²SCAN is typically 20 to 30% too narrow, by our tests.", "With spin–orbit coupling a gap in r²SCAN is usually too narrow, so it needn't be nearer the real one than the gap without."], "values": {"refractive_index_at_long_wavelengths": 1.78, "electronic_permittivity": 3.16, "refractive_index_at_589_nm": 1.81, "refractive_index_at_589_nm_by_polarisation": {"across c": 1.76, "along c": 1.91}, "birefringence_at_long_wavelengths": 0.141, "birefringence_at_589_nm": 0.156, "abbe_number": 35, "onset_of_direct_absorption_at_1_per_μm_eV": 4.78, "onset_above_band_gap_eV": 0.16, "onset_of_direct_absorption_at_10_per_μm_eV": 5.58, "direct_absorption_at_589_nm_per_μm": 0, "efficiency_of_an_ideal_solar_cell_0.5_μm_thick_by_direct_absorption_percent": 0.0}, "structure": {"cell": {"a": 4.448, "c": 35.787}, "sites": [["Be", "12c", 0, 0, 0.0713], ["B", "6a", 0, 0, 0.25], ["O", "18e", 0.3086, 0, 0.25], ["I", "6b", 0, 0, 0]], "relaxed_in": "r²SCAN", "starting_structure": "a guess, made by putting other elements into another crystal's structure, and relaxing or resizing it with learned potentials"}, "ground_state": {"method": "r²SCAN", "program": "dft", "energy_above_hull_meV_per_atom": 0, "magnetic_order": "none"}, "notes_on_the_results": {"notes": ["Every transition is moved up by 0.54 eV, which without the coupling would make the least direct gap 4.96 eV, as in HSE06. The coupling narrows r²SCAN's least direct gap by 0.34 eV, to 4.08 eV, which the shift makes 4.62 eV. It narrows r²SCAN's band gap by 0.34 eV, and the same change turns the 4.96 eV in HSE06 into 4.62 eV.", "Some polarisation reaches 1 per μm at 4.73 eV, and at 5.07 eV all of them do, a spread of 0.34 eV. By axis, it is first reached at 4.73 eV across c and 5.07 eV along c.", "Up to 12 eV, the mean ε₂, smoothed by 0.1 eV, has peaks of 5.5 at 8.1 eV and 4.7 at 9.2 eV.", "Without the coupling, by the same functional and shift, absorption would reach 1 per μm at 5.03 eV, which is 0.07 eV above its band gap of 4.96 eV; the spread between polarisations would be 0.26 eV; the index at 589 nm would be 1.81; the Abbe number would be 36.0; a film's efficiency would be 0.0%.", "The onsets share the error of HSE06's gap. In our tests on crystals other than halides to which it gave 4 to 6 eV, HSE06 missed 14 measured band gaps by 0.4 eV on average, nearly always too narrow, and 28 edges of absorption by as much, either way."]}, "run_times": {"this_property": ["r²SCAN single point (14 atoms, 50 k-points): 6 s on 4 vCPUs (Intel Xeon).", "HSE06 single point with band energies (14 atoms, 49 k-points, bands at 4 k-points): 14 s on 16 vCPUs (Intel Xeon).", "r²SCAN+SOC single point with band energies (14 atoms, 50 k-points, with a search for the band edges over many further k-points): 12 s on 16 vCPUs (Intel Xeon).", "r²SCAN+SOC single point with independent-particle optics (14 atoms, 98 k-points, 6,272-point k-mesh for the optics, 172 bands): 5.0 min on 16 vCPUs (Intel Xeon).", "r²SCAN single point with independent-particle optics (14 atoms, 98 k-points, 6,272-point k-mesh for the optics, 86 bands): 46 s on 16 vCPUs (Intel Xeon).", "r²SCAN single point with independent-particle optics (14 atoms, 100 k-points, 86 bands, k·p interpolation between the k-points): 36 s on 4 vCPUs (Intel Xeon).", "Together these used 1.7 vCPU-hours."]}}